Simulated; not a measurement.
{"formula": "Ta2NbPt", "space_group": "P4_2/mmc", "property": "Bader charges", "method": {"name": "r²SCAN, with Bader's analysis of the density", "program": "our DFT code", "known_error": "In our tests on over 100 crystals, our DFT code's and VASP's mean charges of an element differed by 0.01 e in the median, and by about 0.3 e at most, in perchlorates, where our DFT code's match a calculation with all the electrons."}, "notes": ["A Bader charge is not an oxidation state: in a salt it's usually smaller, and in an alloy it also counts how the atoms share the space.", "Our own script averages the atoms' charges, and gives any maximum of the density on a bond between two like atoms of a non-metal or metalloid to those atoms.", "Electrons between the atoms, as in an electride, count as an atom's unless the density has a maximum there.", "The values leave out spin–orbit coupling."], "values": {"mean_charges_e": {"Ta": 0.7, "Nb": 0.75, "Pt": -2.14}, "mean_basin_volumes_Å3": {"Ta": 15.6, "Nb": 14.9, "Pt": 22.9}}, "structure": {"cell": {"a": 5.19, "c": 5.118}, "sites": [["Ta", "4j", 0.2484, 0, 0], ["Nb", "2f", 0.5, 0.5, 0.25], ["Pt", "2c", 0, 0.5, 0]], "relaxed_in": "r²SCAN", "starting_structure": "a calculated one from the Open Quantum Materials Database"}, "ground_state": {"method": "r²SCAN", "program": "our DFT code", "energy_above_hull_meV_per_atom": 0, "magnetic_order": "none"}, "run_times": {"this_property": ["Our DFT code, r²SCAN single point with Bader charges (8 atoms, 640 k-points): 23 s on 4 vCPUs (AMD EPYC)."]}}